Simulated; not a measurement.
{"fragment": "HCOOH", "formula": "CH2O2", "covered_by": "Cl*, 6 in the cell, or 5.6 a nm²", "face": "Rh(211)", "about": "Part of a network of reactions for the thermal atomic layer deposition of Rh on itself. The slab was cut from the crystal at rev-vdW-DF2's lattice (a = 3.811 Å), and is 8.4 Å thick, with its lowest 50% of atoms held. It has (111) terraces three atoms wide, between (100) steps. In rev-vdW-DF2's tests of this slab with Cl, CO and an adatom, a finer k-mesh than the energies' moved an energy of adsorption by up to 0.02 eV (1.3%), a wider cell (where the site was the same) by 0.006 eV (0.4%), and more held layers by 0.03 eV (1.7%), where the percentages are of those energies' mean size. The clean slab has no moment in rev-vdW-DF2, but r²SCAN+rVV10 has a magnetic state that is 2 meV an atom lower, which isn't used.", "method": "Plane-wave PAW DFT in our DFT code. rev-vdW-DF2 made the structures and vibrations, from starts that learned potentials proposed, and r²SCAN+rVV10, optB88-vdW and RPBE are single points on those structures. optB88-vdW is close kin to rev-vdW-DF2, so their agreement shows little. RPBE has no dispersion, so it binds large fragments too weakly, to the slab and to each other. A star marks what is adsorbed. Energies are electronic, with no zero-point energy unless they say so. PET-MAD ran with D3 dispersion. The slab is Rh72, with its lowest 36 atoms held, in a cell of 1.07 nm² by 25 Å, with a dipole correction. Its k-mesh is 2×2 shifted for structures and 3×3 for energies, which are extrapolated from a Gaussian smearing of 0.2 eV. Each energy had a search for lower electronic states. rev-vdW-DF2's also tested for a magnet, and the other methods have spin only where it found one. In a bond or a structure the slab's atoms are marked (s) and the layer's (l), and z is from the slab's highest atom under the layer alone. Atoms count as bonded within 1.22 times the sum of their covalent radii plus 0.1 Å, and hollows of different stacking aren't told apart. Wavenumbers are with the slab held still, so by the reduced mass the stretch of a bond to one of its atoms is too low, by up to about half where that atom is much the lighter. The layer is held still too, so the stretch of a heavy atom's bond to one of its light atoms can be several times too low. The layer's copies are spectators, and whatever the equation names is added to them. Every structure has that same count, which stay whole on the slab but are arranged anew, and its energy is taken against the layer alone, as its own search arranged it, which needn't be the lowest way. What is added can squeeze the spectators into the rest of a small cell, which can cost more than on a wide face at this coverage. Only a metal atom that is added, bare or in a complex, may bond to spectators, and not if one of its ligands is their like. Any other bond to one counts as another species, and so as another step. Whether such a layer would form, or last at a process's temperature, isn't tested here.", "the_layer_alone_in_rev-vdW-DF2": {"copies_by_their_bonds": {"Cl to 3 Rh": 3, "Cl to 2 Rh": 3}}, "known_errors": ["Against 9 binding energies of H, O and small molecules on Ru, Rh and Ir, derived from measurements, the mean absolute error was 0.33 eV (29% of the mean size) in rev-vdW-DF2, 0.49 (43%) in r²SCAN+rVV10, 0.33 (29%) in optB88-vdW and 0.29 (25%) in RPBE. In rev-vdW-DF2, all of them were too strong. RPBE's error is mostly that of NH₃ and two alkanes, which it binds too weakly or not at all. In rev-vdW-DF2, 7 differences between them of over 0.2 eV (0.61 on average) were 25% off, and 100% had the right sign. So rev-vdW-DF2 missed our pass mark (0.2 eV and 25%, with differences under 50% off and 85% right in sign). Trends between faces are barely tested. No measured case had a halogen, a precursor or a large ligand, or was on Mo or a compound.", "That check is of clean faces. Among spectators only two values were checked, water's binding among O on Ru and CO's barrier to burning among O on Rh (with 0.44 of a layer, against the measured 0.5), and the mean absolute error was 0.18 eV (20% of the mean size) in rev-vdW-DF2, 0.33 (37%) in r²SCAN+rVV10, 0.18 (21%) in optB88-vdW and 0.27 (30%) in RPBE. These are too few for a pass.", "A lower arrangement may exist. A fragment that is no step's reactant has seldom had such a start.", "Of 161 random states and tops on covered faces, a search twice as long from another seed found one lower by over 0.1 eV for 29 (18%), by 1.12 eV at most, and only a higher one for 25. It found one for 1 of the 2 that had none.", "In 14 random cases with no spin in the narrower cells, VASP's r²SCAN+rVV10 gave the saddles' heights over their two ends within 0.008 eV of this program's on average (1.0% of their mean size), and 0.04 eV at worst."], "search": "The learned potential PET-MAD relaxed 68 starts, and then 32 changes to the lowest. Another learned potential relaxed the lowest again. DFT relaxed 5 of the proposed structures.", "reaction": "HCOOH(g) → HCOOH*", "its_energy_eV": {"covered": {"rev-vdW-DF2": -0.56, "r²SCAN+rVV10": -0.75, "optB88-vdW": -0.65, "RPBE": 0.19, "range": "0.94 eV, 175% of their mean size (0.19 eV without RPBE)", "signs": "differ, but only by RPBE's"}, "clean": {"rev-vdW-DF2": -1.0, "r²SCAN+rVV10": -1.19, "optB88-vdW": -1.03, "RPBE": -0.38}}, "rise_from_the_clean_face_eV": {"rev-vdW-DF2": 0.43, "r²SCAN+rVV10": 0.44, "optB88-vdW": 0.38, "RPBE": 0.57, "range": "0.19 eV, 42% of their mean size (0.06 eV without RPBE)", "signs": "agree"}, "in_rev-vdW-DF2": {"bonded": "O to 1 Rh", "bonded_on_the_clean_face": "O to 1 Rh", "bonds_to_the_slab_Å": {"O1–Rh(s)": [2.14]}, "own_bonds_Å": {"O1–C2": 1.24, "C2–H3": 1.1, "C2–O4": 1.3, "O4–H5": 1.01}, "bader_charge_e": 0.04, "bader_charges_e": {"O1": -1.11, "C2": 1.58, "H3": 0.11, "O4": -1.1, "H5": 0.55}, "work_function_eV": {"the_layer_alone": 5.68, "with_it": 5.22}, "wavenumbers_cm-1": "65 83 88 114 243 259 654 722 983 1143 1311 1346 1612 3005 3047", "to_the_nearest_spectators_Å": ["O1–Cl(l) 3.13", "O4–Cl(l) 3.21", "O4–Cl(l) 3.26"], "structure_Å": "O1 0.00 0.00 2.10; C2 0.65 0.88 2.68; H3 0.73 0.88 3.77; O4 1.30 1.86 2.12; H5 1.22 1.82 1.11; Rh(s) -0.32 -0.19 -0.01; Cl(l) -2.00 -2.23 1.18; Cl(l) 0.28 4.76 1.21; Cl(l) 4.37 1.22 1.20"}, "run_times": ["a search for a fragment's layers with the learned potential PET-MAD (90 atoms): 3,252 s on 16 vCPUs (AMD EPYC).", "anneals by molecular dynamics, and relaxations with a learned potential, and not DFT (78 atoms): 102 s on one shared H100.", "relaxations with a learned potential, and not DFT, 2 runs (78 to 83 atoms): 1 s each on one shared H100.", "rev-vdW-DF2 relaxation of a slab in our DFT code, 9 runs (78 to 83 atoms): 85 to 189 s each on 16 vCPUs (AMD EPYC).", "rev-vdW-DF2 single point on a slab in our DFT code, with a search for lower electronic states, 3 runs (78 to 83 atoms): 26 to 371 s each on 16 vCPUs (AMD EPYC).", "a search for a fragment's poses with the learned potential PET-MAD (77 atoms): 394 s on 16 vCPUs (AMD EPYC).", "a search for a fragment's poses among spectators with the learned potential PET-MAD (83 atoms): 452 s on 16 vCPUs (Intel Xeon).", "r²SCAN+rVV10 single point on a slab in our DFT code, with a search for lower electronic states, 2 runs (78 to 83 atoms): 249 to 299 s each on 16 vCPUs (AMD EPYC, Intel Xeon).", "optB88-vdW single point on a slab in our DFT code, with a search for lower electronic states, 2 runs (78 to 83 atoms): 73 to 74 s each on 16 vCPUs (AMD EPYC, Intel Xeon).", "RPBE single point on a slab in our DFT code, with a search for lower electronic states, 2 runs (78 to 83 atoms): 40 to 60 s each on 16 vCPUs (AMD EPYC).", "rev-vdW-DF2 force constants of an adsorbate by finite differences in our DFT code (83 atoms): 826 s on 16 vCPUs (Intel Xeon)."]}